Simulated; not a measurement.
{"formula": "SrZrO3", "space_group": "P4mm", "property": "band gap", "method": {"name": "HSE06, without phonons or spin–orbit coupling, but for the values that name the coupling", "program": "dft", "known_error": "In our tests on crystals other than halides to which it gave 4 to 6 eV, HSE06 missed 14 measured band gaps by 0.4 eV on average, nearly always too narrow, and 28 edges of absorption by as much, either way."}, "structure": {"cell": {"a": 4.138, "c": 4.184}, "sites": [["Sr", "1a", 0, 0, 0], ["Zr", "1b", 0.5, 0.5, 0.4603], ["O", "1b", 0.5, 0.5, 0.9435], ["O", "2c", 0.5, 0, 0.4211]], "relaxed_in": "r²SCAN", "starting_structure": "a calculated one from the Materials Project"}, "values": {"band_gap_eV": 4.9, "gap_type": "indirect", "valence_top_at": "A", "conduction_bottom_at": "Γ", "least_direct_gap_eV": 5.31, "least_direct_gap_at": "Γ", "band_gap_with_spin_orbit_eV": 4.89}, "ground_state": {"method": "r²SCAN", "program": "dft", "energy_above_hull_meV_per_atom": 49, "band_gap_eV": 3.93, "magnetic_order": "none"}, "notes_on_the_results": {"notes": ["The gap with spin–orbit coupling is HSE06's, less the 0.01 eV that the coupling takes from the gap in r²SCAN on this structure.", "The remaining notes are on the crystal's structure and ground state.", "The crystal lies 49 meV per atom above another structure of this formula, a measured one (COD 1528398) in space group Pnma."]}, "run_times": {"this_property": ["HSE06 single point with band energies (5 atoms, 5×5×5 k-mesh, bands at 6 k-points): 9 s on 16 vCPUs (AMD EPYC).", "r²SCAN+SOC single point with band energies (5 atoms, 128 k-points, with a search for the band edges over many further k-points): 10 s on 16 vCPUs (AMD EPYC).", "Together these used 5.1 vCPU-minutes.", "Of these, the runs added for a study of the band edges with spin–orbit coupling (methods run: r²SCAN+SOC) used 2.7 vCPU-minutes.", "A calculation may also rest on runs that weren't added for it."]}}